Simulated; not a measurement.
{"capacitor": "A film of polar (Pca2₁) Hf₀.₅Zr₀.₅O₂ (001), 8 cation planes thick, at the polar bulk's lattice, between O-ended RuO₂(100) electrodes, with 1 O added for each outermost cation at the top face", "model": "It's a periodic stack at 0 K, which starts as one domain with abrupt, coherent interfaces, though the search may move their outermost anions. One slab of the electrode joins the film's top to the next image's bottom, which shorts the capacitor. The cell's area is 79.2 Å², each plane has 6 of the film's cations, and the electrodes are strained onto it. The alloy is one ordered arrangement, with the same composition in every layer, so its gap can differ from a random alloy's. Unless a change is named, the film starts stoichiometric, with each face ending in half of a plane of O, one for each outermost cation. Polarisation is counted from the cubic fluorite's, with every O kept between its two planes of cations.", "method": "Plane-wave PAW DFT in VASP 6.6.1 at 520 eV, with 2 irreducible k-points, Gaussian smearing of 0.15 eV and no spin. For each face the learned potential PET-MAD proposed structures, from a basin-hopping search of the registry and the outermost atoms' places, at one orientation of the electrode. Where it found several low ones, they were ranked by three DFT steps each, in a film of 6 cation planes whose middle was held as in the bulk. The whole stack's atoms and its third cell vector were then relaxed in r²SCAN+rVV10, with PET-MAD proposing the steps. Every other method is a single point on that structure. A barrier is the distance from the Fermi level to the film's band edge, extrapolated to its outermost cations along the straight line of the electrostatic potential at its middle's atoms, whose slope is the field. In a polar (001) fluorite that line is fitted with a tail from each face, which falls to 31% a plane, so its field is the one that the middle would have without the faces' distortions. r²SCAN+rVV10's edges are those of a crystal that repeats the film's middle, on a Γ-centred mesh and without spin–orbit coupling. Each other method's edges are those, moved by its difference from r²SCAN+rVV10 in the bulk. r²SCAN+rVV10, PBEsol, LDA and RPBE, whose gaps are too small, are each self-consistent in the whole stack, as is TASK, whose gap is wider. The values with HSE06's edges keep r²SCAN+rVV10's potential and Fermi level in the stack. The polarisation is the Berry phase of the crystal that repeats the middle, and the displacement field adds the electrons' response to the film's field, by PBEsol's optical permittivity. A layer's offset is null where it lacks a fifth or more of the bulk's anions. A contact is a pair within 1.2 times the sum of its covalent radii, and isn't a bond where anions lie between two metals.", "known_errors": "These ideal interfaces miss our marks against measured ones, which are rough, oxidised and full of defects. Our 52 barriers with HSE06's edges are a mean of 0.6 eV (28%) off, counting three that we couldn't calculate as wholly wrong, and their changes between electrodes 0.47 eV (94%), with 71% of signs right. In GaN the Fermi level always came out too near the valence band, by up to 1.2 eV. In our own tests, HSE06 in the whole stack differed from its edges alone by a mean of 0.15 eV, and by up to 0.7 (25%). An electrode twice as thick moved two stacks' barriers by up to 0.07 eV (3%), and Quantum ESPRESSO matched VASP's PBEsol barriers to a mean of 0.01 eV (under 1%). The barriers' changes on switching also miss our mark. Eight are a mean of 0.7 eV (130%) from measured ones, which is worse than guessing no change. SrRuO₃'s screening length on BaTiO₃ is 2.1 and 3.4 times two measured ones. An electrode twice as thick moved two stacks' changes by 0.05 eV (14 and 10%). The four built-in voltages that we checked against measurements were a mean of 1.3 V (about 190%) off, and two had the wrong sign. These energies have no measured values to be checked against. Faces of nearly the same energy can have very different barriers, and the search can miss a lower one. Between HfO₂, Hf₀.₅Zr₀.₅O₂ and ZrO₂ on one electrode, beyond the usual shift between those films, 30% of the barriers differed by over 0.25 eV (14% of their mean), and the worst by 2.5 eV, which can reverse the change on switching. So such a difference may come from the face that was found, and not from the film or electrode.", "numerical_checks": {"polarised_upwards": "The relaxation took 16 DFT points, and left a largest force of 0.016 eV/Å. With the faces' tails fitted, r²SCAN+rVV10's voltage across the film, as the top's barrier less the bottom's, is 1.50 V, where a plain line gives 0.97. A single point with spin ended with moments of up to 1.48 µB, on Ru, and an energy 0.972 eV a cell lower. A finer k-mesh moves PBEsol's barriers by up to 0.014 eV (0.4% of its gap), and the voltage across the film from 1.425 to 1.439 V (by 1%). Spin moves r²SCAN+rVV10's barriers by up to 0.057 eV (1.2% of its gap), and the voltage across the film from 1.501 to 1.476 V (by 2%).", "polarised_downwards": "The relaxation took 6 DFT points, and left a largest force of 0.034 eV/Å. With the faces' tails fitted, r²SCAN+rVV10's voltage across the film, as the top's barrier less the bottom's, is 1.85 V, where a plain line gives 1.77. A single point with spin ended with moments of up to 1.36 µB, on Ru, and an energy 1.275 eV a cell lower. A finer k-mesh moves PBEsol's barriers by up to 0.007 eV (0.2% of its gap), and the voltage across the film from 1.675 to 1.664 V (by 1%). Spin moves r²SCAN+rVV10's barriers by up to 0.111 eV (2.4% of its gap), and the voltage across the film from 1.851 to 1.948 V (by 5%)."}, "doubts": ["In the capacitor that it's compared with, spin moves r²SCAN+rVV10's barriers by up to 0.140 eV (3.0% of its gap), and the voltage across the film from -1.591 to -1.704 V (by 7%).", "Some of these results are doubtful; see the notes after them."], "the_film's_bulk": {"lattice": "stress-free", "atoms_in_its_cell": 12, "that_cell's_r²SCAN+rVV10_edges_A": [5.245, 5.035, 5.057], "angles_deg": [90.0, 90.0, 90.0], "gaps_eV": {"r²SCAN+rVV10": 4.59, "PBEsol": 4.03, "LDA": 3.97, "RPBE": 4.14, "TASK": 5.33, "HSE06": 5.75}, "the_polar_phase's_r²SCAN+rVV10_polarisation_across_the_film_uC_per_cm2": 54.7, "its_PBEsol_optical_permittivity": 5.22}, "the_electrodes": {"crystal": "rutile RuO₂", "face": "O-ended RuO₂(100)", "r²SCAN+rVV10_bulk_a_b_c_A": [4.474, 4.474, 3.113], "principal_strains_to_fit_the_film_percent": [-1.3, -4.0], "atomic_planes": 15, "atoms_in_its_first_plane": {"O": 6}}, "on_switching": {"about": "Each polarity has its own lowest interfaces, so these include any change in their bonding or registry, which a real electrode may not follow. The effective screening length is ε₀ times the barrier's change over the displacement field's, and is negative where that bonding outweighs the imperfect screening.", "the_bottom_electrode": {"electron_barrier_with_the_polarisation_pointing_away_less_towards_it_eV": {"r²SCAN+rVV10": 1.57, "PBEsol": 1.42, "LDA": 1.42, "RPBE": 1.42, "TASK": 1.77, "the_methods_agree_in_sign": "yes", "PBEsol_on_a_finer_k-mesh": 1.39, "r²SCAN+rVV10_with_spin": 1.74}, "r²SCAN+rVV10_effective_screening_length_A": 0.138}, "the_top_electrode": {"electron_barrier_with_the_polarisation_pointing_away_less_towards_it_eV": {"r²SCAN+rVV10": -1.22, "PBEsol": -1.17, "LDA": -1.16, "RPBE": -1.16, "TASK": -1.39, "the_methods_agree_in_sign": "yes", "PBEsol_on_a_finer_k-mesh": -1.17, "r²SCAN+rVV10_with_spin": -1.27}, "r²SCAN+rVV10_effective_screening_length_A": -0.108}, "built-in_voltage_as_the_top's_electron_barrier_less_the_bottom's_interpolated_to_no_displacement_field_V": {"r²SCAN+rVV10": 1.75, "PBEsol": 1.6, "LDA": 1.61, "RPBE": 1.61, "TASK": 1.9, "the_methods_agree_in_sign": "yes"}, "mean_of_the_two_electron_barriers_upwards_less_downwards_eV": {"r²SCAN+rVV10": 1.4, "PBEsol": 1.29, "LDA": 1.29, "RPBE": 1.29, "TASK": 1.58, "the_methods_agree_in_sign": "yes"}, "energy_polarised_upwards_less_downwards_J_per_m2": {"r²SCAN+rVV10": -0.85, "PBEsol": -0.92, "LDA": -0.92, "RPBE": -0.81, "the_methods_agree_in_sign": "yes", "PBEsol_on_a_finer_k-mesh": -0.91, "r²SCAN+rVV10_with_spin": -0.79}, "r²SCAN+rVV10_voltage_on_the_top_electrode_that_would_make_both_equally_stable_to_first_order_V": 0.85}, "what_the_change_does": {"about": "These are against the same capacitor with no change. The changed face was searched afresh, so they include any change in its reconstruction or registry, which can outweigh a small change's own effect. The O comes from O₂ at 0 K, with no zero-point energy or correction of the molecule's binding.", "without_the_change": "It stays polar, with 64% of the bulk's polarisation across its middle, though at a face it became distorted.", "polarised_upwards": {"outcome": "It stays polar, with 124% of the bulk's polarisation across its middle.", "shift_of_the_top's_electron_barrier_eV": {"r²SCAN+rVV10": 3.02, "PBEsol": 2.79, "LDA": 2.79, "RPBE": 2.79, "TASK": 3.34, "the_methods_agree_in_sign": "yes"}, "energy_of_the_change_eV_for_each_atom_added": {"r²SCAN+rVV10": -0.13, "PBEsol": -0.25, "LDA": -0.59, "RPBE": 0.27, "the_methods_agree_in_sign": "no", "PBEsol_on_a_finer_k-mesh": -0.24, "r²SCAN+rVV10_with_spin": -0.03}}, "polarised_downwards": {"outcome": "It stays polar, with 61% of the bulk's polarisation across its middle.", "shift_of_the_top's_electron_barrier_eV": {"r²SCAN+rVV10": 0.21, "PBEsol": 0.18, "LDA": 0.2, "RPBE": 0.19, "TASK": 0.22, "the_methods_agree_in_sign": "yes"}, "energy_of_the_change_eV_for_each_atom_added": {"r²SCAN+rVV10": 0.57, "PBEsol": 0.51, "LDA": 0.17, "RPBE": 0.94, "the_methods_agree_in_sign": "yes", "PBEsol_on_a_finer_k-mesh": 0.51, "r²SCAN+rVV10_with_spin": 0.62}}}, "polarised_upwards": {"outcome": "It stays polar, with 124% of the bulk's polarisation across its middle.", "between_the_outermost_cation_planes_A": 17.39, "barriers_at_the_bottom_and_top_eV": {"HSE06's edges on r²SCAN+rVV10's line-up": {"for_electrons": [4.08, 5.58], "for_holes": [1.75, 0.25]}, "r²SCAN+rVV10": {"for_electrons": [3.66, 5.16], "for_holes": [1.01, -0.49]}, "PBEsol": {"for_electrons": [3.15, 4.57], "for_holes": [0.96, -0.47]}, "LDA": {"for_electrons": [3.1, 4.52], "for_holes": [0.95, -0.47]}, "RPBE": {"for_electrons": [3.26, 4.69], "for_holes": [0.96, -0.47]}, "TASK": {"for_electrons": [4.29, 5.91], "for_holes": [1.12, -0.5]}, "PBEsol_on_a_finer_k-mesh": {"for_electrons": [3.13, 4.57], "for_holes": [0.97, -0.47]}, "r²SCAN+rVV10_with_spin": {"for_electrons": [3.72, 5.19], "for_holes": [0.96, -0.52]}}, "upward_field_in_the_film_MV_per_cm": {"r²SCAN+rVV10": 8.6, "PBEsol": 8.2, "LDA": 8.2, "RPBE": 8.2, "TASK": 9.3}, "r²SCAN+rVV10_in_the_middle": {"upward_polarisation_of_its_structure_at_no_field_uC_per_cm2": 67.9, "upward_displacement_field_uC_per_cm2": 71.8, "strain_across_the_film_percent": -0.9}, "r²SCAN+rVV10_cation_planes_from_the_bottom": {"height_A": [0.0, 2.52, 5.05, 7.56, 10.07, 12.57, 15.02, 17.39], "cations'_offset_above_their_layer's_anions_A": [null, 0.33, 0.35, 0.35, 0.36, 0.38, 0.39, 0.36], "that_offset_in_the_bulk_A": [0.29, 0.29, 0.29, 0.29, 0.29, 0.29, 0.29, 0.29], "states_at_the_Fermi_level_per_eV_and_cation": [0.044, 0.0033, 0.00073, 0.00034, 0.0012, 0.0017, 0.0038, 0.035], "nearest_phase_of_each_pair_of_neighbouring_layers": ["polar upwards", "polar upwards", "polar upwards", "polar upwards", "polar upwards", "polar upwards", "polar upwards, but distorted"], "cations'_mean_Bader_charge_e": [2.65, 2.66, 2.67, 2.67, 2.67, 2.67, 2.66, 2.64]}, "r²SCAN+rVV10_interfaces": {"bottom": {"outermost_cations_to_the_electrode's_first_plane_A": 1.76, "that_plane's_buckling_A": 0.27, "outermost_non-metals'_heights_beyond_those_cations_A": {"O": [1.24, 1.25, 1.36, 1.41, 1.56, 1.59]}, "contacts_from_the_film_to_the_electrode": [{"pair": "O–Ru", "per_nm2": 7.6, "shortest_and_mean_A": [1.77, 1.86]}, {"pair": "Zr–O", "per_nm2": 5.0, "shortest_and_mean_A": [2.12, 2.41]}, {"pair": "Hf–O", "per_nm2": 5.0, "shortest_and_mean_A": [2.2, 2.24]}, {"pair": "Zr–Ru", "per_nm2": 7.6, "shortest_and_mean_A": [2.97, 3.47]}, {"pair": "Hf–Ru", "per_nm2": 7.6, "shortest_and_mean_A": [3.01, 3.42]}], "Bader_charge_of_the_electrode's_nearer_half_e_per_nm2": -0.24, "outermost_non-metals'_mean_Bader_charges_e": {"O": -0.97}, "search": "PET-MAD relaxed 192 structures, and DFT tried 4. In J/m² over the chosen one they had 0.00, 0.00, 0.01, 0.05 in r²SCAN+rVV10, roughly, and 0.00, 0.00, 0.00, 0.14 on PET-MAD."}, "top": {"outermost_cations_to_the_electrode's_first_plane_A": 2.38, "that_plane's_buckling_A": 0.53, "outermost_non-metals'_heights_beyond_those_cations_A": {"O": [-0.28, -0.22, -0.11, 0.04, 0.1, 0.59, 1.4, 1.54, 1.58, 1.73, 1.81, 1.9]}, "contacts_from_the_film_to_the_electrode": [{"pair": "O–Ru", "per_nm2": 7.6, "shortest_and_mean_A": [1.75, 1.82]}, {"pair": "Hf–O", "per_nm2": 2.5, "shortest_and_mean_A": [2.16, 2.18]}, {"pair": "Zr–O", "per_nm2": 1.3, "shortest_and_mean_A": [2.24, 2.24]}, {"pair": "Zr–Ru", "per_nm2": 6.3, "shortest_and_mean_A": [3.24, 3.52]}, {"pair": "Hf–Ru", "per_nm2": 5.0, "shortest_and_mean_A": [3.3, 3.47]}], "bonds_between_non-metals": [{"pair": "O–O", "per_nm2": 1.3, "shortest_and_mean_A": [1.42, 1.42]}], "the_film_is_reconstructed_here": "Its atoms under the outermost cations lie up to 0.9 Å from the bulk's sites.", "Bader_charge_of_the_electrode's_nearer_half_e_per_nm2": 1.35, "outermost_non-metals'_mean_Bader_charges_e": {"O": -0.97}, "search": "PET-MAD relaxed 192 structures, and DFT tried 4. In J/m² over the chosen one they had 0.00, 0.02, 0.03, 0.03 in r²SCAN+rVV10, roughly, and 0.00, 0.01, 0.03, 0.04 on PET-MAD."}}, "r²SCAN+rVV10_structure": {"formula": "O162Hf24Zr24Ru30", "cell_A": [[5.245, 0.0, 0.0], [0.005, 15.105, 0.0], [-1.468, 0.712, 32.545]], "only_these_atoms_are_printed": "those from 0.7 Å inside the outermost cations' planes to 3.7 Å outside", "atoms_x_y_z_A": "O 4.00 12.46 -3.65; O 0.80 2.25 -3.65; O 0.47 9.79 -3.60; O 4.22 4.76 -3.57; O 2.28 7.32 -3.53; Ru 1.04 0.45 -2.77; Ru 2.44 13.34 -2.76; Ru 4.11 10.73 -2.71; Ru 4.51 3.01 -2.70; Ru 0.66 8.06 -2.68; Ru 2.59 5.54 -2.68; O 4.76 1.20 -1.86; O 2.61 11.62 -1.85; O 0.98 6.27 -1.81; O 2.91 3.77 -1.78; O 0.87 13.92 -1.66; O 0.08 11.35 -1.59; O 4.27 8.97 -1.59; O 2.16 1.21 -1.56; O 3.71 6.33 -1.41; O 0.33 3.70 -1.36; O 1.54 8.95 -1.25; O 3.50 14.01 -1.24; Hf 5.19 5.30 -0.06; Hf 5.07 15.10 -0.05; Zr 2.43 2.65 -0.04; Zr 2.81 7.81 -0.03; Hf 0.19 10.02 0.04; Zr 2.67 12.69 0.14; O 0.77 1.67 0.66; O 3.63 11.03 0.68; O 2.12 1.95 17.11; Hf 0.37 12.62 17.17; O 4.87 1.01 17.17; Zr 3.00 0.21 17.24; O 2.33 12.16 17.28; Zr 3.01 10.26 17.32; O 4.94 10.78 17.43; Hf 0.32 7.98 17.44; O 2.15 7.09 17.50; Zr 2.78 5.24 17.56; Hf 0.33 2.79 17.63; O 4.78 6.10 17.99; O 3.83 8.65 18.80; O 1.96 3.46 18.93; O 0.26 5.37 18.98; O 0.12 13.24 19.12; O 1.97 10.53 19.20; O 3.55 0.37 19.29; O 4.56 2.89 19.54; O 0.90 8.08 19.57; O 2.87 5.66 19.76; O 1.05 0.53 19.85; O 2.75 13.10 19.88; O 4.56 10.77 20.07; Ru 2.93 3.76 20.44; Ru 1.15 6.32 20.45; Ru 4.54 8.87 20.46; Ru 4.60 1.14 20.47; Ru 1.09 13.81 20.52; Ru 2.83 11.32 20.53"}}, "polarised_downwards": {"outcome": "It stays polar, with 61% of the bulk's polarisation across its middle.", "between_the_outermost_cation_planes_A": 17.88, "barriers_at_the_bottom_and_top_eV": {"HSE06's edges on r²SCAN+rVV10's line-up": {"for_electrons": [2.51, 4.36], "for_holes": [3.26, 1.41]}, "r²SCAN+rVV10": {"for_electrons": [2.09, 3.94], "for_holes": [2.52, 0.67]}, "PBEsol": {"for_electrons": [1.73, 3.41], "for_holes": [2.31, 0.63]}, "LDA": {"for_electrons": [1.68, 3.37], "for_holes": [2.31, 0.62]}, "RPBE": {"for_electrons": [1.84, 3.52], "for_holes": [2.32, 0.63]}, "TASK": {"for_electrons": [2.51, 4.52], "for_holes": [2.83, 0.82]}, "PBEsol_on_a_finer_k-mesh": {"for_electrons": [1.74, 3.4], "for_holes": [2.3, 0.64]}, "r²SCAN+rVV10_with_spin": {"for_electrons": [1.98, 3.92], "for_holes": [2.63, 0.68]}}, "upward_field_in_the_film_MV_per_cm": {"r²SCAN+rVV10": 10.4, "PBEsol": 9.4, "LDA": 9.4, "RPBE": 9.4, "TASK": 11.2}, "r²SCAN+rVV10_in_the_middle": {"upward_polarisation_of_its_structure_at_no_field_uC_per_cm2": -33.5, "upward_displacement_field_uC_per_cm2": -28.7, "strain_across_the_film_percent": 0.5}, "r²SCAN+rVV10_cation_planes_from_the_bottom": {"height_A": [0.0, 2.45, 5.01, 7.55, 10.09, 12.64, 15.18, 17.88], "cations'_offset_above_their_layer's_anions_A": [null, -0.18, -0.19, -0.19, -0.19, -0.19, -0.17, 0.1], "that_offset_in_the_bulk_A": [-0.29, -0.29, -0.29, -0.29, -0.29, -0.29, -0.29, -0.29], "states_at_the_Fermi_level_per_eV_and_cation": [0.049, 0.0025, 0.00016, 1.6e-05, 2.6e-05, 0.00032, 0.0028, 0.036], "nearest_phase_of_each_pair_of_neighbouring_layers": ["polar downwards, but distorted", "polar downwards", "polar downwards", "polar downwards", "polar downwards", "polar downwards", "polar downwards, but distorted"], "cations'_mean_Bader_charge_e": [2.63, 2.66, 2.67, 2.67, 2.67, 2.67, 2.67, 2.65]}, "r²SCAN+rVV10_interfaces": {"bottom": {"outermost_cations_to_the_electrode's_first_plane_A": 1.52, "that_plane's_buckling_A": 0.53, "outermost_non-metals'_heights_beyond_those_cations_A": {"O": [0.8, 0.82, 0.91, 0.97, 1.08, 1.28]}, "contacts_from_the_film_to_the_electrode": [{"pair": "O–Ru", "per_nm2": 7.6, "shortest_and_mean_A": [1.85, 2.0]}, {"pair": "Hf–O", "per_nm2": 5.0, "shortest_and_mean_A": [2.04, 2.1]}, {"pair": "Zr–O", "per_nm2": 6.3, "shortest_and_mean_A": [2.04, 2.22]}, {"pair": "Hf–Ru", "per_nm2": 6.3, "shortest_and_mean_A": [2.68, 3.22]}, {"pair": "Zr–Ru", "per_nm2": 7.6, "shortest_and_mean_A": [2.97, 3.24]}], "the_film_is_reconstructed_here": "Its atoms under the outermost cations lie up to 0.8 Å from the bulk's sites.", "Bader_charge_of_the_electrode's_nearer_half_e_per_nm2": -2.14, "outermost_non-metals'_mean_Bader_charges_e": {"O": -1.14}, "search": "PET-MAD relaxed 192 structures, and DFT tried 4. In J/m² over the chosen one they had 0.00, 0.00, 0.06, 0.03 in r²SCAN+rVV10, roughly, and 0.00, 0.00, 0.05, 0.08 on PET-MAD."}, "top": {"outermost_cations_to_the_electrode's_first_plane_A": 2.21, "that_plane's_buckling_A": 0.63, "outermost_non-metals'_heights_beyond_those_cations_A": {"O": [-0.13, 0.48, 0.76, 0.81, 0.83, 0.96, 1.3, 1.38, 1.45, 1.6, 1.68, 1.69]}, "contacts_from_the_film_to_the_electrode": [{"pair": "O–O", "per_nm2": 3.8, "shortest_and_mean_A": [1.41, 1.42]}, {"pair": "O–Ru", "per_nm2": 7.6, "shortest_and_mean_A": [1.78, 1.93]}, {"pair": "Zr–O", "per_nm2": 3.8, "shortest_and_mean_A": [2.22, 2.47]}, {"pair": "Hf–O", "per_nm2": 1.3, "shortest_and_mean_A": [2.33, 2.33]}, {"pair": "Zr–Ru", "per_nm2": 5.0, "shortest_and_mean_A": [3.26, 3.35]}, {"pair": "Hf–Ru", "per_nm2": 3.8, "shortest_and_mean_A": [3.42, 3.6]}], "bonds_between_non-metals": [{"pair": "O–O", "per_nm2": 3.8, "shortest_and_mean_A": [1.43, 1.45]}], "the_film_is_reconstructed_here": "Its atoms under the outermost cations lie up to 0.7 Å from the bulk's sites.", "Bader_charge_of_the_electrode's_nearer_half_e_per_nm2": 1.37, "outermost_non-metals'_mean_Bader_charges_e": {"O": -0.75}, "search": "PET-MAD relaxed 192 structures, and DFT tried 4. In J/m² over the chosen one they had 0.00, 0.00, 0.21, 0.22 in r²SCAN+rVV10, roughly, and 0.00, 0.01, 0.04, 0.07 on PET-MAD."}}, "r²SCAN+rVV10_structure": {"formula": "O162Hf24Zr24Ru30", "cell_A": [[5.245, 0.0, 0.0], [0.005, 15.105, 0.0], [0.959, 1.577, 32.79]], "only_these_atoms_are_printed": "those from 0.7 Å inside the outermost cations' planes to 3.7 Å outside", "atoms_x_y_z_A": "O 2.19 12.60 -3.47; O 0.49 15.06 -3.46; O 3.94 2.41 -3.42; O 3.95 10.03 -3.42; O 0.40 7.50 -3.34; O 2.21 4.97 -3.29; Ru 0.59 13.31 -2.67; Ru 2.35 10.83 -2.65; Ru 4.15 0.68 -2.58; Ru 4.04 8.29 -2.53; Ru 2.41 3.16 -2.49; Ru 0.59 5.74 -2.49; O 0.74 11.51 -1.79; O 2.37 9.09 -1.67; O 2.56 1.33 -1.59; O 4.12 14.03 -1.43; O 4.24 6.52 -1.37; O 5.24 1.40 -1.28; O 1.00 4.10 -1.27; O 3.37 11.54 -1.08; O 1.55 6.63 -0.97; O 3.60 3.71 -0.91; O 1.33 13.82 -0.82; O 4.75 9.13 -0.80; Hf 5.05 12.47 -0.25; Zr 2.73 15.01 -0.09; Zr 2.63 5.21 -0.02; Hf 0.04 2.81 0.06; Zr 2.95 9.91 0.10; Hf 0.06 7.48 0.20; Hf 0.27 10.12 17.58; Zr 2.80 12.54 17.63; O 3.90 6.01 17.75; Hf 5.21 0.10 17.76; Hf 0.62 4.95 17.95; Zr 3.20 7.93 18.16; Zr 3.21 2.88 18.19; O 1.20 7.01 18.36; O 1.55 1.52 18.64; O 2.15 10.75 18.69; O 4.82 11.81 18.71; O 3.45 14.21 18.84; O 4.42 9.20 19.18; O 4.35 1.48 19.26; O 2.09 4.28 19.33; O 0.75 14.27 19.48; O 2.11 11.92 19.56; O 0.64 6.51 19.57; O 4.61 4.03 19.69; O 3.27 6.78 20.06; O 1.53 1.61 20.08; O 4.86 11.59 20.11; O 3.32 14.19 20.25; O 1.52 8.95 20.32; Ru 3.19 4.94 20.82; Ru 5.01 2.34 20.84; Ru 1.53 14.87 20.96; Ru 5.13 9.76 20.97; Ru 3.32 12.34 21.05; Ru 1.68 7.24 21.06"}}, "notes_on_the_results": {"doubts": ["With the film polarised upwards, in r²SCAN+rVV10 a band edge at a face is past the Fermi level, so carriers have spilled into the film. ", "With the film polarised downwards, spin moves r²SCAN+rVV10's barriers by up to 0.111 eV (2.4% of its gap), and the voltage across the film from 1.851 to 1.948 V (by 5%).", "Spin moves one of its differences of energy by 0.58 eV a cell (by 74%), as is shown beside it."]}, "run_times": ["r²SCAN+rVV10 relaxation of the film's bulk crystal in VASP (12 atoms): 974 s on 32 vCPUs (AMD EPYC).", "r²SCAN+rVV10, PBEsol, LDA, RPBE, TASK band edges of the film's bulk crystal in VASP (12 atoms): 110 s on 32 vCPUs (AMD EPYC).", "HSE06 band edges of the film's bulk crystal in VASP (12 atoms): 2,856 s on 32 vCPUs (AMD EPYC).", "r²SCAN+rVV10 Berry phases and PBEsol optical permittivity of the film's bulk crystal in VASP (12 atoms): 1,084 s on 32 vCPUs (AMD EPYC).", "r²SCAN+rVV10 relaxation of an electrode's bulk crystal in VASP (6 atoms): 665 s on 16 vCPUs (AMD EPYC).", "r²SCAN+rVV10 relaxation and single points of a molecule in VASP (2 atoms): 313 s on 16 vCPUs (AMD EPYC).", "search for an interface's structure with the learned potential PET-MAD, 4 runs (162 to 168 atoms): 1,015 to 1,305 s each on 32 vCPUs (AMD EPYC).", "first relaxation of a capacitor with the learned potential PET-MAD, 18 runs (198 to 240 atoms): 16 to 52 s each on 8 vCPUs (AMD EPYC, Intel Xeon).", "r²SCAN+rVV10 relaxation of a capacitor in VASP, with steps from PET-MAD, 20 runs (198 to 240 atoms): 2,099 to 11,093 s each on 32 vCPUs (AMD EPYC, Intel Xeon).", "r²SCAN+rVV10 single point of a capacitor in VASP, with Bader charges by critic2, 3 runs (234 to 240 atoms): 1,823 to 2,506 s each on 32 vCPUs (AMD EPYC).", "PBEsol, LDA, RPBE single points of a capacitor in VASP, 3 runs (234 to 240 atoms): 1,824 to 2,758 s each on 32 vCPUs (Intel Xeon).", "PBEsol single point of a capacitor in VASP, 3 runs (234 to 240 atoms): 2,055 to 3,593 s each on 32 vCPUs (AMD EPYC, Intel Xeon).", "r²SCAN+rVV10 single point of a capacitor with spin in VASP, 3 runs (234 to 240 atoms): 4,207 to 4,632 s each on 32 vCPUs (AMD EPYC, Intel Xeon).", "TASK single point of a capacitor in VASP, 3 runs (234 to 240 atoms): 1,664 to 2,730 s each on 32 vCPUs (AMD EPYC, Intel Xeon).", "r²SCAN+rVV10 band edges and Berry phase of a crystal that repeats the film's middle in VASP, 3 runs (12 atoms): 71 to 80 s each on 32 vCPUs (AMD EPYC, Intel Xeon)."]}